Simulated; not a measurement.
{"material": "amorphous SiO₂/largely crystalline HfO₂ with an oxide layer of 75% Mo and 25% P", "family": "dipole layers between amorphous silica and largely crystalline hafnia", "design": {"dopant": "Mo", "codopant": "P", "share": 25}, "added_cations_1e14_per_cm2": {"Mo": 5.44, "P": 1.81}, "method": "Learned potentials made this structure. NEP89 quenched the two films, and PET-MAD relaxed them, and then, with every mass set to 25 u, melted the middle of the stack at 5000 K, held it at 3200 K for 4.5 ps, cooled it to 1400 K in 9 ps and then to 100 K, and relaxed it. r²SCAN at 500 eV (PAW, Γ point, dipole correction) then relaxed it for up to 12 steps, towards 0.12 eV/Å. Atoms tagged 0 stayed where the potentials put them, and those tagged 2 moved as one body. The undoped stacks' and crystalline oxides' values were calculated beforehand in the DFT code, with the same PAW files. A threshold shift is the vacuum step of a blank, which is the same stack with a layer of HfO₂, less this stack's. In trials with P alone, no chain of bonds joined the silica to the hafnia in 3 of 16 cells. The shift of such a cell is that of two separate faces with the oxide between them, and not of a bonded gate stack.", "check_against_measurements": "This method missed its check: for six elements, differences between mean shifts were 0.32 V off, where 0.25 was allowed and predicting no change gives 0.44. That supports a large change's direction, and not its size. The other quantities are unchecked. No measured shift was compared for Mo. No measured shift was compared for P.", "limits": "There is no silicon channel, gate metal or fixed charge, and the layer was put at the interface by hand. The potentials have no explicit long-range electrostatics. PET-MAD's energies favour large dipoles more than r²SCAN's do, so it probably exaggerates differences between layers. The slab's free faces can set its gap. The melt's height is fixed by an assumed volume for each oxide, which the added thickness mostly repeats.", "note": "This is one small glass. Its step scatters from glass to glass by 0.6 to 1.2 V, depending on the layer, so only the mean of many is a prediction. A state's shares are as the DFT code divides it among the atoms, and another division would give other shares.", "zero_of_the_shifts": "The blank only adds HfO₂ to HfO₂, which should shift nothing, yet its vacuum step lies 0.26 ± 0.05 V from that of the stack with no layer, for an unknown cause. So the zero of these shifts is unsure by about that much, and those from the blank were mostly more negative than the measured ones. This layer's mean shift is negative from the blank and positive from the stack with no layer, so the calculation doesn't show which way it moves a threshold.", "r2SCAN": {"vacuum_step_hafnia_less_silica_eV": -0.263, "slab_gap_eV": 1.212, "highest_filled_state_shares": {"O": 0.96, "Si": 0.0, "Hf": 0.04, "P": 0.0, "Mo": 0.0}, "lowest_empty_state_shares": {"O": 0.38, "Si": 0.01, "Hf": 0.0, "P": 0.01, "Mo": 0.6}, "threshold_shift_V": -0.284, "largest_force_left_eV_per_angstrom": 0.362, "dopants": {"Mo": {"effective_coordination_number": 4.03, "oxygen_bond_angstrom": 1.791, "share_of_its_oxygens_on_Si": 0.08, "share_of_its_oxygens_on_Hf": 0.56}, "P": {"effective_coordination_number": 3.9, "oxygen_bond_angstrom": 1.535, "share_of_its_oxygens_on_Si": 0.25, "share_of_its_oxygens_on_Hf": 0.38}}, "Si_O_Si_bridges": 46, "oxygens_on_one_Si": 4, "O_O_bonds": 0}, "structure_from_the_learned_potentials": {"cell_angstrom": [10.5, 10.5, 31.0], "elements": "O O Si Si O O O O O Si O O O Si Si Si O O Si O Si O O Si O Si O Si O O O O O O O Si Si O Si O Si Si Si O O O Si Si O Si O O O O Si O O Si O O O O O O Si O O O O O Si O Hf O O O O Hf Hf Hf O O O O O Hf O Hf O Hf O O O O Hf Hf O O Hf O O O Hf Hf Hf O O O O Hf O O Hf O O Hf Hf O O O O O O O O Hf O Hf O O O O Hf O O O Hf Hf O Hf O O Hf O O O O O P O O Mo O O P O Mo O O Mo O Mo O Mo O O O O O O O O O Mo O", "tags": "0101110001010011111010110011101101100000001000010100000110111011010100112212122211112121211122221212111212221122211211221221111211121221222112121111111111111111111111111111111", "positions_angstrom": [[4.548, 9.423, 6.345], [9.859, 3.385, 9.435], [1.286, 8.733, 8.954], [0.321, 2.155, 9.883], [3.814, 1.502, 13.288], [3.604, 0.942, 10.752], [8.358, 1.677, 8.515], [8.595, 7.397, 7.808], [8.01, 4.345, 7.62], [4.889, 7.07, 10.059], [7.079, 8.586, 5.855], [10.1, 0.934, 10.652], [4.397, 6.359, 8.732], [4.321, 5.8, 7.235], [4.378, 8.495, 11.759], [3.076, 0.546, 12.223], [8.905, 8.264, 10.309], [8.1, 7.401, 12.655], [10.494, 5.472, 11.16], [0.946, 1.65, 8.497], [9.388, 7.168, 9.205], [2.76, 8.645, 8.266], [5.911, 1.512, 9.739], [3.804, 3.038, 13.748], [8.089, 6.135, 5.629], [7.242, 4.876, 6.276], [4.878, 8.731, 10.187], [4.365, 2.047, 9.84], [3.438, 9.508, 12.51], [6.336, 0.711, 5.373], [3.847, 6.963, 11.364], [3.901, 3.534, 10.427], [6.229, 2.314, 7.412], [5.703, 8.317, 12.675], [2.862, 3.918, 12.772], [0.662, 1.818, 6.886], [0.393, 9.435, 6.279], [3.767, 2.085, 8.347], [6.037, 2.273, 5.815], [2.039, 2.406, 6.31], [8.977, 3.139, 8.084], [6.831, 1.205, 8.413], [0.425, 10.323, 11.481], [0.237, 0.528, 5.98], [6.647, 10.227, 7.792], [4.456, 2.57, 5.674], [3.451, 2.866, 6.929], [9.366, 7.994, 11.863], [1.895, 8.942, 5.837], [2.493, 3.88, 11.181], [9.952, 2.892, 6.801], [6.951, 3.549, 5.303], [3.434, 4.455, 7.212], [9.718, 8.455, 5.686], [8.378, 7.651, 6.221], [5.287, 3.631, 13.931], [1.489, 2.657, 10.856], [3.227, 8.516, 6.692], [9.946, 9.405, 12.382], [1.554, 5.146, 10.789], [1.478, 0.566, 12.457], [3.613, 6.975, 6.365], [7.645, 4.16, 13.832], [6.363, 6.643, 10.654], [6.135, 9.835, 6.294], [9.357, 5.734, 9.992], [0.512, 7.299, 9.13], [0.03, 6.869, 11.993], [0.296, 9.447, 7.892], [5.799, 5.492, 6.669], [6.596, 7.049, 12.236], [1.306, 9.458, 10.395], [1.304, 0.173, 24.167], [5.138, 8.928, 23.688], [6.241, 3.898, 17.204], [10.435, 0.177, 25.64], [5.45, 8.573, 19.527], [9.14, 1.923, 25.268], [1.303, 7.173, 24.166], [9.14, 8.922, 25.27], [9.57, 9.876, 21.173], [0.34, 7.839, 19.175], [1.557, 0.299, 21.906], [7.005, 10.492, 16.266], [5.184, 7.176, 25.646], [10.09, 3.723, 18.65], [7.995, 0.173, 25.696], [0.261, 5.696, 21.649], [2.415, 1.923, 23.884], [4.654, 4.988, 21.67], [9.11, 6.782, 21.284], [9.787, 0.064, 16.4], [10.436, 7.176, 25.641], [7.995, 3.674, 25.694], [3.888, 8.922, 25.271], [6.552, 7.174, 24.172], [8.566, 2.292, 15.384], [10.388, 5.429, 23.683], [8.109, 8.596, 21.702], [7.663, 1.924, 23.884], [4.45, 0.423, 20.948], [6.272, 3.741, 22.084], [1.932, 2.205, 21.278], [1.303, 3.674, 24.167], [4.749, 8.604, 21.419], [7.995, 7.172, 25.697], [5.184, 0.175, 25.645], [7.664, 5.424, 23.883], [3.932, 6.843, 21.606], [9.265, 0.888, 19.85], [7.666, 8.923, 23.884], [5.184, 3.675, 25.646], [3.887, 5.423, 25.272], [7.855, 8.244, 19.768], [7.973, 1.935, 20.843], [3.888, 1.922, 25.273], [6.943, 8.866, 18.009], [3.527, 3.421, 21.618], [10.389, 8.928, 23.684], [5.137, 5.428, 23.689], [1.22, 7.364, 21.967], [10.435, 3.675, 25.639], [2.743, 3.674, 25.694], [1.686, 5.09, 15.759], [3.274, 3.042, 15.289], [6.16, 1.802, 21.458], [6.446, 7.462, 22.064], [6.553, 0.172, 24.173], [0.496, 7.722, 15.789], [1.037, 3.843, 22.086], [0.473, 10.35, 19.057], [2.743, 0.173, 25.695], [1.099, 9.147, 20.724], [10.388, 1.928, 23.682], [2.417, 8.924, 23.88], [8.235, 4.687, 19.245], [9.14, 5.423, 25.269], [6.552, 3.674, 24.172], [5.137, 1.929, 23.688], [9.13, 6.79, 19.074], [6.712, 10.321, 22.034], [2.742, 7.173, 25.694], [0.299, 9.066, 17.498], [2.415, 5.424, 23.882], [6.93, 6.594, 17.898], [9.767, 5.322, 14.51], [4.378, 0.152, 18.34], [2.978, 8.892, 20.125], [4.247, 1.077, 19.507], [5.414, 2.113, 19.575], [0.218, 2.415, 20.042], [9.272, 3.286, 13.577], [0.458, 2.789, 14.395], [2.875, 1.782, 19.525], [6.338, 4.271, 12.976], [5.165, 8.503, 17.012], [1.6, 2.486, 15.773], [8.807, 1.914, 12.775], [6.044, 5.796, 13.124], [8.352, 1.045, 16.647], [3.566, 6.764, 18.367], [3.828, 8.425, 18.233], [1.746, 0.824, 15.872], [6.571, 4.95, 18.482], [8.846, 2.256, 18.068], [7.948, 0.075, 18.524], [0.998, 3.032, 17.348], [9.832, 5.465, 17.357], [5.309, 5.002, 19.727], [8.887, 8.164, 17.488], [6.431, 3.709, 11.636], [9.939, 4.244, 12.125], [0.206, 5.273, 19.736], [0.218, 5.969, 15.812], [2.316, 8.971, 17.397]]}, "structure_after_r2SCAN": {"cell_angstrom": [10.5, 10.5, 31.0], "elements": "O O Si Si O O O O O Si O O O Si Si Si O O Si O Si O O Si O Si O Si O O O O O O O Si Si O Si O Si Si Si O O O Si Si O Si O O O O Si O O Si O O O O O O Si O O O O O Si O Hf O O O O Hf Hf Hf O O O O O Hf O Hf O Hf O O O O Hf Hf O O Hf O O O Hf Hf Hf O O O O Hf O O Hf O O Hf Hf O O O O O O O O Hf O Hf O O O O Hf O O O Hf Hf O Hf O O Hf O O O O O P O O Mo O O P O Mo O O Mo O Mo O Mo O O O O O O O O O Mo O", "tags": "0101110001010011111010110011101101100000001000010100000110111011010100112212122211112121211122221212111212221122211211221221111211121221222112121111111111111111111111111111111", "positions_angstrom": [[4.548, 9.423, 6.345], [9.873, 3.417, 9.414], [1.286, 8.733, 8.954], [0.342, 2.205, 9.878], [3.652, 1.539, 13.476], [3.656, 1.044, 10.874], [8.358, 1.677, 8.515], [8.595, 7.397, 7.808], [8.01, 4.345, 7.62], [4.864, 7.097, 10.057], [7.079, 8.586, 5.855], [10.108, 1.006, 10.664], [4.397, 6.359, 8.732], [4.321, 5.8, 7.235], [4.371, 8.481, 11.804], [3.075, 0.585, 12.312], [8.897, 8.281, 10.284], [8.109, 7.392, 12.618], [10.562, 5.555, 11.241], [0.946, 1.65, 8.497], [9.389, 7.156, 9.218], [2.76, 8.645, 8.266], [5.91, 1.513, 9.736], [3.966, 3.106, 13.647], [8.089, 6.135, 5.629], [7.242, 4.876, 6.276], [4.866, 8.754, 10.232], [4.376, 2.073, 9.844], [3.496, 9.55, 12.558], [6.336, 0.711, 5.373], [3.813, 6.972, 11.349], [3.965, 3.592, 10.383], [6.229, 2.314, 7.412], [5.671, 8.19, 12.73], [2.97, 3.972, 12.712], [0.662, 1.818, 6.886], [0.393, 9.435, 6.279], [3.767, 2.085, 8.347], [6.037, 2.273, 5.815], [2.039, 2.406, 6.31], [8.977, 3.139, 8.084], [6.831, 1.205, 8.413], [0.41, 10.364, 11.472], [0.237, 0.528, 5.98], [6.647, 10.227, 7.792], [4.456, 2.57, 5.674], [3.451, 2.866, 6.929], [9.358, 8.045, 11.845], [1.895, 8.942, 5.837], [2.546, 3.94, 11.142], [9.952, 2.892, 6.801], [6.951, 3.549, 5.303], [3.434, 4.455, 7.212], [9.718, 8.455, 5.686], [8.378, 7.651, 6.221], [5.533, 3.273, 13.304], [1.538, 2.718, 10.813], [3.227, 8.516, 6.692], [9.886, 9.476, 12.352], [1.597, 5.211, 10.787], [1.476, 0.558, 12.455], [3.613, 6.975, 6.365], [7.808, 4.048, 13.743], [6.348, 6.67, 10.615], [6.135, 9.835, 6.294], [9.392, 5.758, 10.082], [0.512, 7.299, 9.13], [0.091, 6.999, 11.99], [0.296, 9.447, 7.892], [5.799, 5.492, 6.669], [6.614, 6.984, 12.211], [1.282, 9.483, 10.383], [1.627, 0.664, 24.467], [5.462, 9.418, 23.988], [6.558, 4.432, 17.435], [10.758, 0.668, 25.94], [5.843, 9.091, 19.827], [9.464, 2.414, 25.568], [1.626, 7.664, 24.466], [9.464, 9.412, 25.57], [9.967, 10.373, 21.433], [0.706, 8.291, 19.461], [1.924, 0.76, 22.198], [7.514, 10.811, 16.502], [5.507, 7.667, 25.946], [10.612, 4.196, 18.904], [8.318, 0.664, 25.996], [0.594, 6.166, 21.957], [2.739, 2.414, 24.184], [5.048, 5.5, 21.957], [9.444, 7.252, 21.58], [10.256, 0.509, 16.599], [10.759, 7.667, 25.941], [8.318, 4.164, 25.994], [4.211, 9.412, 25.571], [6.875, 7.664, 24.472], [8.867, 2.753, 15.658], [10.711, 5.92, 23.983], [8.505, 9.102, 22.022], [7.987, 2.414, 24.184], [4.803, 0.919, 21.257], [6.641, 4.217, 22.379], [2.329, 2.694, 21.628], [1.626, 4.164, 24.467], [5.14, 9.113, 21.724], [8.318, 7.663, 25.997], [5.507, 0.666, 25.945], [7.987, 5.915, 24.183], [4.321, 7.351, 21.883], [9.702, 1.387, 20.107], [7.989, 9.413, 24.184], [5.507, 4.166, 25.946], [4.211, 5.913, 25.572], [8.277, 8.8, 20.071], [8.35, 2.389, 21.064], [4.212, 2.413, 25.573], [7.326, 9.336, 18.31], [3.896, 3.956, 21.919], [10.712, 9.418, 23.984], [5.461, 5.919, 23.989], [1.549, 7.848, 22.247], [10.758, 4.165, 25.939], [3.066, 4.165, 25.994], [1.953, 5.56, 15.773], [3.727, 3.553, 15.188], [6.554, 2.29, 21.736], [6.823, 7.973, 22.348], [6.876, 0.663, 24.473], [0.689, 8.122, 15.942], [1.379, 4.317, 22.38], [0.854, 10.79, 19.281], [3.066, 0.664, 25.995], [1.475, 9.614, 21.016], [10.711, 2.419, 23.982], [2.74, 9.414, 24.18], [8.64, 5.084, 19.445], [9.463, 5.914, 25.569], [6.875, 4.164, 24.472], [5.46, 2.419, 23.988], [9.484, 7.263, 19.385], [7.072, 10.802, 22.319], [3.066, 7.664, 25.994], [0.684, 9.476, 17.772], [2.739, 5.914, 24.182], [7.351, 7.085, 18.257], [9.864, 5.618, 14.774], [4.7, 0.638, 18.652], [3.347, 9.377, 20.386], [4.597, 1.571, 19.815], [5.775, 2.591, 19.862], [0.641, 2.89, 20.33], [9.586, 3.494, 13.914], [0.804, 3.268, 14.829], [3.235, 2.285, 19.85], [6.654, 4.171, 12.698], [5.546, 8.976, 17.332], [2.124, 3.188, 16.064], [9.535, 2.001, 13.204], [6.152, 5.628, 12.994], [8.802, 1.424, 16.911], [3.975, 7.238, 18.713], [4.196, 8.9, 18.54], [2.273, 1.546, 16.338], [6.97, 5.405, 18.752], [9.468, 2.678, 18.251], [8.329, 0.627, 18.742], [1.697, 3.807, 17.685], [10.273, 5.938, 17.595], [5.741, 5.463, 20.022], [9.264, 8.64, 17.788], [7.024, 3.853, 11.324], [10.138, 4.408, 12.352], [0.528, 5.762, 20.039], [0.438, 6.374, 15.949], [2.69, 9.341, 17.612]]}, "run_times": ["melt and quench of 2 cells with the learned potential PET-MAD, 64 runs (175 atoms): 2,249 to 5,786 s each on 4 vCPUs (AMD EPYC, Intel Xeon).", "r²SCAN relaxation, 127 runs (175 atoms): 171 to 1,363 s each on 16 vCPUs (AMD EPYC, Intel Xeon).", "HSE06 single point, 3 runs (175 atoms): 626 to 751 s each on 16 vCPUs (AMD EPYC).", "r²SCAN relaxation (175 atoms): 1,046 s on 16 vCPUs (Intel Xeon)."]}